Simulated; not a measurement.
{"formula": "Rb2Cd(SeO3)2", "space_group": "R-3m", "property": "point defect", "of": {"defect": "N on O's site"}, "method": {"name": "r²SCAN supercell at one k-point, searched from several starting structures in PBEsol, corrected for its size, and set against HSE06's band edges", "program": "VASP 6.6.1, with our DFT code for the band edges and the permittivity, and pydefect 0.10.1 for the correction", "known_error": "Twenty-four acceptors' levels were 0.26 eV from measured ones on average, and mostly too deep; formation energies were 0.5 eV off for Schottky and Frenkel pairs, nearly all in halides, and a like calculation of neutral oxygen vacancies was 0.8 eV off."}, "notes": ["Charges from +1 to −1 were calculated, in a supercell of 66 atoms whose images lie 11.0 Å apart. There, at one mean-value k-point, away from Γ, VASP relaxed nine defect structures with PBEsol, and then, with r²SCAN, the best at each charge that the defect held. A relaxation stops, often at its first step in the second functional, once it is predicted to gain under 4 meV more in the first or 8 meV in the second, and that gain is counted. One that runs out of steps may have up to 50 meV left. The size correction (after Kumagai and Oba) uses a static permittivity of 5.0 to 9.0 by axis.", "N₂ and O₂ are taken as no richer than at 1000 K and 1 bar, and all else is at 0 K.", "The remaining notes are on the crystal's structure and ground state.", "The gap in r²SCAN is typically 20 to 30% too narrow, by our tests."], "caution": "Some of these results are doubtful; see the notes after them.", "values": {"host_band_gap_eV": 5.45, "stable_charges": [1, 0, -1], "transition_levels": [{"charges": "+1/0", "above_valence_band_eV": 0.98, "below_conduction_band_eV": 4.46}, {"charges": "0/-1", "above_valence_band_eV": 2.35, "below_conduction_band_eV": 3.1}], "formation_energy_with_fermi_level_at_valence_band_top_eV": {"+1": 3.11, "0": 4.09, "-1": 6.44}, "formation_energy_with_fermi_level_in_mid_gap_eV": 3.72, "growth_for_these_energies": {"favours_the_defect": "most", "chemical_potentials_from_elements_at_0_K_eV": {"N": -1.03, "O": -1.5}, "in_equilibrium_with": ["N₂ gas at 1000 K and 1 bar", "solid Rb₂SeO₃ (structure by analogy)", "solid CdSe from the Materials Project"]}, "unpaired_electrons": {"+1": 0, "0": 1, "-1": 0}, "capture_of_a_carrier": {"charge_before": 0, "captures": "electron", "zero_phonon_line_eV": 3.1, "relaxation_energy_eV": 0.91, "mean_phonon_energy_meV": 55, "huang_rhys_factor": 16.5, "classical_barrier_to_nonradiative_capture_eV": 1.32, "emission_peak_if_radiative_eV": 2.19, "emission_width_at_300_K_eV": 0.59}}, "structure": {"cell": {"a": 5.756, "c": 19.718}, "sites": [["Rb", "6c", 0, 0, 0.1968], ["Cd", "3a", 0, 0, 0], ["Se", "6c", 0, 0, 0.3732], ["O", "18h", 0.1546, 0.8454, 0.5903]], "relaxed_in": "r²SCAN", "starting_structure": "a measured one from the Crystallography Open Database"}, "ground_state": {"method": "r²SCAN", "program": "our DFT code", "energy_above_hull_meV_per_atom": 0, "magnetic_order": "none"}, "notes_on_the_results": {"notes": ["Aligned by the mean electrostatic potential, HSE06's valence-band top lies 0.63 eV below r²SCAN's, and its conduction-band bottom 0.37 eV above r²SCAN's, whose gap is 4.44 eV with the supercell's settings. Unless it is said below, a deep level stays put while those edges move, so its depth changes by that edge's shift.", "At a charge of −1, it has 1 Se at 1.70 Å and 1 Cd at 2.19 Å, where O had 1 Se at 1.70 Å and 1 Cd at 2.33 Å. At a charge of 0, with one unpaired electron and 61% of the atoms' spin on one N, it has 1 Se at 1.70 Å and 1 Cd at 2.29 Å, where O had 1 Se at 1.70 Å and 1 Cd at 2.33 Å. At a charge of +1, it has 1 Se at 1.63 Å, where O had 1 Se at 1.70 Å, and one Se atom has moved 0.9 Å off its site.", "At a charge of 0 the defect can capture an electron from the conduction-band bottom, which frees 3.10 eV. The atoms then move, by 3.6 amu^½ Å in mass-weighted distance, and give 0.91 eV to phonons, so the emission peaks at 2.19 eV. Of that relaxation, 0.39 eV is the correction for the cell's size, mostly for the ions' polarisation beyond it. The motion and its forces are only those within the cell. By the forces that set off that motion, the phonons' mean energy is 55 meV, and so the Huang–Rhys factor is 16. That makes the band 0.53 eV wide at half its height in the cold, and 0.59 eV at 300 K. The two states' parabolas cross 1.3 eV up, which is the classical barrier to capture without light. Any error in HSE06's gap passes into these energies. Stiff modes rule the phonons' mean energy, so the Huang–Rhys factor is a lower bound. The electron is taken from its band's edge, though by this method it first traps itself in this crystal, by 0.82 eV, which would lower the zero-phonon line by as much. In our tests in GaN, this method's emission peaks were 0.15 to 0.9 eV too low.", "By this method, the last hole at a charge of +1 is bound hardly more deeply, if at all, than one that traps itself in the perfect crystal, which gains 0.88 eV with its self-interaction avoided. So it may belong or pass to the host, and that charge may not be stable. Only the nearest neighbours are listed, so longer bonds may be left out. HSE06 often makes so wide a gap too narrow, by a few tenths of an eV or, in the widest, by over 2 eV, so levels may lie further from one edge or both than is given, and one just inside the true gap may be missed. The edges' error also passes into the formation energies of charged states, and of those with a shallow or localised carrier."]}, "run_times": {"this_property": ["Our DFT code, r²SCAN single point (11 atoms, 4×4×4 k-mesh): 9 s on 4 vCPUs (Intel Xeon).", "Our DFT code, HSE06 single point with band energies (11 atoms, 36 k-points, bands at 3 k-points): 24 s on 16 vCPUs (Intel Xeon).", "Our DFT code, r²SCAN single point with band energies (11 atoms, 108 k-points, bands at 4 k-points): 11 s on 4 vCPUs (Intel Xeon).", "Our DFT code, r²SCAN DFPT Γ-point phonons, permittivity and Born charges with their ground state (11 atoms, 4×4×4 k-mesh, further k-points of its own for the field's response): 36 s on 16 vCPUs (Intel Xeon).", "pydefect, finite-size charge corrections, 10 runs: 2 to 4 s each on 4 vCPUs (AMD EPYC), summing to 28 s.", "Its runs, timed or not, include those on the perfect crystal, and any on an element, but not those behind its hull of competing phases."]}}